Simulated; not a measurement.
{"formula": "Zn2SiSe4", "space_group": "I-42m", "property": "lattice thermal conductivity", "of": {"temperature_K": 300}, "method": {"name": "the phonons' Boltzmann equation with three-phonon, four-phonon and isotope scattering, and wave-like tunnelling between branches, on forces from r²SCAN", "program": "The DFT code, phono3py 4.13 and FourPhonon 1.3, with our own scripts for the force constants", "known_error": "In our test of r²SCAN near 300 K on 44 crystals that are bonded in three dimensions, it lay typically 13% above single crystals' measured values and 50% above polycrystals', and one in ten was off by a factor of 2."}, "notes": ["The crystal is taken as perfectly ordered, and any mixing of its elements on one kind of site, as in a solid solution, would usually lower the conductivity, and greatly if their masses differ widely.", "The conductivity is a mean over directions, for the perfect lattice as it is at 0 K, whether or not that survives to this temperature.", "The force constants were fitted to the forces in 148 randomly displaced supercells, with Born charges found by perturbation theory with r²SCAN.", "The strongest bonds set the cubic forces' share, which says little of a loosely held atom.", "The carriers' medians are weighted by the heat that each mode carries, and that of the free path needn't be the product of the other two. These medians follow whichever modes still carry the heat, so more scattering can raise them.", "Branches are counted from the lowest at each wavevector.", "The phonons' mesh has 1,694 wavevectors, and a listed mode's share of the heat is that of all its equivalent wavevectors together. The modes nearest Γ also stand for the longer waves that the mesh misses, so their shares, and those of the lowest frequencies, depend on the mesh.", "Tunnelling between branches is in the conductivity, and is left out of the shares of the heat and of the medians.", "The grains' walls are taken to scatter every phonon. The values by axis within one grain include tunnelling.", "Wavevectors q are in the reciprocal axes of the conventional cell.", "The remaining notes are on the crystal's structure and ground state.", "The gap in r²SCAN is typically 20 to 30% too narrow, by our tests."], "values": {"conductivity_W_per_m_K": 7.5, "conductivity_by_axis_W_per_m_K": {"a": 6.4, "b": 6.4, "c": 9.8}, "isotopically_pure_conductivity_W_per_m_K": 7.7, "conductivity_in_100_nm_grains_W_per_m_K": 3.7, "conductivity_by_axis_within_one_100_nm_grain_W_per_m_K": {"a": 3.1, "b": 3.1, "c": 5.0}, "frequency_below_which_heat_is_carried_in_100_nm_grains_cm-1": {"50%": 50, "90%": 91}, "percent_of_heat_by_the_lowest_three_branches_in_100_nm_grains": 82, "lattice_thermal_diffusivity_mm2_per_s": 4.7, "isochoric_heat_capacity_MJ_per_m3_K": 1.59, "heat_carriers": {"median_free_path_nm": 96, "median_speed_km_per_s": 2.2, "median_lifetime_ps": 40, "percent_of_heat_capacity_that_carries_half_the_heat": 1.1}, "frequency_below_which_heat_is_carried_cm-1": {"50%": 40, "90%": 71}, "percent_of_heat_by_frequency_cm-1": {"0 to 20": 19, "20 to 30": 13, "30 to 40": 16, "40 to 50": 19, "50 to 60": 16, "60 to 70": 6, "70 to 80": 3, "80 to 90": 2, "90 to 100": 2, "over 100": 4}, "percent_of_heat_by_branch": {"1": 39, "2": 27, "3": 24, "4": 1, "5": 1, "6": 2, "7 to 21": 5}, "modes_that_carry_the_most_heat": [{"branch": 1, "at": "q = (1/11, 0, 0)", "equivalent_wavevectors": 4, "frequency_cm-1": 11, "speed_km_per_s": 2.2, "lifetime_ps": 460, "percent_of_heat": 3.3}, {"branch": 3, "at": "q = (1/11, 0, 1/7)", "equivalent_wavevectors": 8, "frequency_cm-1": 30, "speed_km_per_s": 4.1, "lifetime_ps": 74, "percent_of_heat": 3.1}, {"branch": 3, "at": "q = (1/11, 0, 0)", "equivalent_wavevectors": 4, "frequency_cm-1": 20, "speed_km_per_s": 3.7, "lifetime_ps": 130, "percent_of_heat": 2.7}, {"branch": 1, "at": "q = (1/11, 0, 1/7)", "equivalent_wavevectors": 8, "frequency_cm-1": 12, "speed_km_per_s": 1.8, "lifetime_ps": 300, "percent_of_heat": 2.4}, {"branch": 3, "at": "q = (0, 0, 1/7)", "equivalent_wavevectors": 2, "frequency_cm-1": 17, "speed_km_per_s": 3.7, "lifetime_ps": 270, "percent_of_heat": 2.3}, {"branch": 1, "at": "q = (1/11, 1/11, 1/7)", "equivalent_wavevectors": 8, "frequency_cm-1": 17, "speed_km_per_s": 2.3, "lifetime_ps": 180, "percent_of_heat": 2.1}, {"branch": 2, "at": "q = (1/11, 0, 1/7)", "equivalent_wavevectors": 8, "frequency_cm-1": 19, "speed_km_per_s": 2.7, "lifetime_ps": 94, "percent_of_heat": 1.7}, {"branch": 2, "at": "q = (1/11, 0, 0)", "equivalent_wavevectors": 4, "frequency_cm-1": 15, "speed_km_per_s": 2.7, "lifetime_ps": 140, "percent_of_heat": 1.6}], "heat_capacity_weighted_anharmonic_linewidth_percent_of_frequency": 1.0, "cubic_forces_at_classical_thermal_displacements_percent_of_harmonic": 17, "four_phonon_percent_of_heat_carrying_phonons_scattering": 9, "tunnelling_percent_of_conductivity": 1}, "structure": {"cell": {"a": 5.719, "c": 10.269}, "sites": [["Zn", "4d", 0, 0.5, 0.25], ["Si", "2a", 0, 0, 0], ["Se", "8i", 0.2429, 0.2429, 0.1135]], "relaxed_in": "r²SCAN", "starting_structure": "a calculated one, made by putting other elements into a structure from the Materials Project or the Crystallography Open Database and relaxing it with the learned potential PET-OMat"}, "ground_state": {"method": "r²SCAN", "program": "dft", "energy_above_hull_meV_per_atom": 12, "magnetic_order": "none"}, "notes_on_the_results": {"notes": ["The conductivity would be 10% higher without four-phonon scattering, and 1% lower in the relaxation-time approximation.", "Our own correction for the longest sound waves, which phono3py's mesh samples poorly, gives 10% of the conductivity.", "By the fitted force constants, the lowest optical mode at Γ is 76 cm⁻¹, with 70% of its kinetic energy on Se and 29% on Zn; and the lowest mode of the waves that double the cell, at q = (1/2, 0, 1/2), is 49 cm⁻¹, with 61% of its kinetic energy on Se and 33% on Zn. A mode can be low because its atoms are heavy, so these shares needn't show which atom is held most loosely.", "A separate calculation of its harmonic spectrum, by frozen waves, found no imaginary mode at its own wavevectors."]}, "run_times": {"this_property": ["Drawing of randomly displaced supercells: 1 s on 4 vCPUs (AMD EPYC).", "r²SCAN single point, 128 runs: from 14 s (21 atoms, 12 k-points) to 36 s (35 atoms, 2×2×2 k-mesh) on 4 vCPUs (AMD EPYC), summing to 55 min.", "r²SCAN single point, 24 runs: from 9 s (35 atoms, 12 k-points) to 16 s (35 atoms, 16 k-points) on 16 vCPUs (AMD EPYC), summing to 4.8 min.", "r²SCAN DFPT permittivity and Born charges with their ground state (7 atoms, 5×5×5 k-mesh, further k-points of its own for the field's response): 10 s on 16 vCPUs (AMD EPYC).", "phono3py and FourPhonon, phonon Boltzmann transport with three-phonon scattering and randomly sampled four-phonon processes, after a fit of force constants to given forces (7 atoms, 1,694 three-phonon q-points): 4.1 min on 16 vCPUs (AMD EPYC).", "Together these used 6.1 vCPU-hours."]}}